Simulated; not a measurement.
{"formula": "SmCo2Ge2", "space_group": "I4/mmm", "property": "electric field gradients and quadrupole couplings", "method": {"name": "r²SCAN", "program": "our DFT code", "known_error": "In our tests on 74 crystals, none a known magnet or with a U, 83 quadrupole couplings lay typically 10% from the measured ones, but small ones can be far off, and in four salts with nearly degenerate d orbitals Fe's Mössbauer splittings were mostly 1.6 to 3 times too large."}, "notes": ["The gradients are for atoms at rest. Vzz is the tensor's principal value of largest size. A coupling is the size of eQVzz/h, for the isotope's tabulated quadrupole moment Q (Stone, IAEA, INDC(NDS)-0833, 2021).", "The gradients are those of the magnetic state, whose order, uneven filling of the orbitals or slight distortion can give a site a gradient or an asymmetry that the structure's symmetry forbids. Where it makes a site's atoms differ, the largest is given. An NQR line leaves out the hyperfine field of that order, which would split it.", "In our tests on five metals of lanthanides with 4f in the core, each relaxed in both codes, our DFT code's and VASP's gradients at atoms other than the lanthanide and Pt differed by up to a quarter, and small ones and their asymmetries by more.", "Any hyperfine field from the 4f moments of Sm is left out.", "The remaining notes are on the crystal's structure and ground state.", "Sm is calculated as trivalent, with its 4f electrons held in the core, so their moment and levels are left out. Its PAW file is pslibrary's, regenerated with an added f projector that was set by agreement with VASP.", "r²SCAN can give a metal moments that are too large, or that the real one lacks, and can choose the wrong order."], "caution": "Some of these results are doubtful; see the notes after them.", "structure": {"cell": {"a": 4.052, "c": 9.904}, "sites": [["Sm", "2a", 0, 0, 0], ["Co", "4d", 0, 0.5, 0.25], ["Ge", "4e", 0, 0, 0.3674]], "relaxed_in": "r²SCAN", "starting_structure": "a calculated one from the Materials Project"}, "values": {"sites": {"Sm": {"Vzz_1e21_V_per_m2": null}, "Co": {"Vzz_1e21_V_per_m2": 2.48, "asymmetry": 0.98, "isotope": "59Co", "quadrupole_coupling_size_MHz": 25.2, "highest_NQR_line_MHz": 4.84}, "Ge": {"Vzz_1e21_V_per_m2": 8.78, "asymmetry": 0.07, "isotope": "73Ge", "quadrupole_coupling_size_MHz": 41.6, "highest_NQR_line_MHz": 6.94}}}, "ground_state": {"method": "r²SCAN", "program": "our DFT code", "energy_above_hull_meV_per_atom": 0, "magnetic_order_without_4f_moments": "antiferromagnetic"}, "notes_on_the_results": {"notes": ["In 10²¹ V/m², Vzz comes out as −5.38 (asymmetry 0.35) at Sm. That isn't given as a value, since the 4f electrons are frozen as a round shell, which leaves out their own gradient.", "By Löwdin's projections, Co's d orbitals hold 7.93 electrons, and dxy + dx²−y² − (dxz + dyz)/2 − dz² is +0.13, with z along the axis of Vzz. These counts move charge from anions to cations, so they compare only between sites with like neighbours, and to about 0.03 electron. A positive imbalance makes Vzz more positive, but uneven p orbitals, which aren't counted, often outweigh it.", "At Ge, a coarser mesh of k-points may change the gradient by up to a quarter, or by 0.04 × 10²¹ V/m² where it is small.", "Where the asymmetry is near 1, Vzz's sign and axis say little.", "The remaining notes are on the crystal's structure and ground state.", "In its magnetic order, a distortion strains the crystal by up to 1.1%, which is averaged out in the structure that is given."]}, "run_times": {"this_property": ["Our DFT code, r²SCAN single point with electric field gradients, 2 runs (10 atoms, spin-polarised): 70 s (1,152 k-points) and 2.2 min (2,400 k-points) on 16 vCPUs (AMD EPYC).", "Our DFT code, r²SCAN single point (10 atoms, 800 k-points, spin-polarised): 55 s on 16 vCPUs (AMD EPYC).", "Together these used 68 vCPU-minutes."]}}